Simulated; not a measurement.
{"formula": "SrAu2GaGe", "space_group": "P4/nmm", "property": "Mössbauer parameters", "of": {"nucleus": "197Au"}, "method": {"name": "r²SCAN", "program": "dft", "known_error": "Those of linear gold(I) were 11 to 38% too small, and those of square-planar gold(III) up to 1.9 mm/s off, most of all where the measured one is near zero."}, "notes": ["Spin–orbit coupling is left out, which can move the gradients at and beside Au. In our tests it moved some heavy elements' by next to nothing, and Bi's in Bi₂Se₃ by over half.", "The line was fitted to shifts from −1.47 to +2.45 mm/s, so one outside that range may be further off."], "caution": "Some of these results are doubtful; see the notes after them.", "structure": {"origin_choice": 2, "cell": {"a": 4.476, "c": 10.63}, "sites": [["Sr", "2c", 0.25, 0.25, 0.2459], ["Au", "2a", 0.75, 0.25, 0], ["Au", "2c", 0.25, 0.25, 0.6269], ["Ga", "2b", 0.75, 0.25, 0.5], ["Ge", "2c", 0.25, 0.25, 0.8672]], "relaxed_in": "r²SCAN", "starting_structure": "a calculated one from the Open Quantum Materials Database"}, "values": {"sites": {"Au1": {"isomer_shift_mm_per_s": null, "quadrupole_splitting_mm_per_s": -0.21, "Vzz_1e21_V_per_m2": -2.02, "asymmetry": 0, "Vzz_axis": "along c"}, "Au2": {"isomer_shift_mm_per_s": null, "quadrupole_splitting_mm_per_s": -0.2, "Vzz_1e21_V_per_m2": -1.87, "asymmetry": 0, "Vzz_axis": "along c (towards a neighbouring Ge)"}}}, "ground_state": {"method": "r²SCAN", "program": "dft", "energy_above_hull_meV_per_atom": 0, "magnetic_order": "none"}, "notes_on_the_results": {"notes": ["The parameters are for atoms at rest. Velocities are for the γ ray of 77.3 keV. The splitting has the sign of eQVzz, for the ground level's tabulated quadrupole moment Q of +547 mb (Stone, IAEA, INDC(NDS)-0833, 2021). A site's number counts its element's sites in the structure's order.", "At Au1 the isomer shift comes out as +2.39 mm/s.", "At Au1, a coarser mesh of k-points changes the quadrupole splitting by 0.02 mm/s.", "At Au2 the isomer shift comes out as +4.60 mm/s.", "At Au2, a coarser mesh of k-points changes the quadrupole splitting by 0.05 mm/s.", "By Löwdin's projections in the DFT code, Au1's d orbitals hold 9.61 electrons, and dxy + dx²−y² − (dxz + dyz)/2 − dz² is +0.02, with z along the axis of Vzz; Au2's d orbitals hold 9.54 electrons, and dxy + dx²−y² − (dxz + dyz)/2 − dz² is 0.00, with z along the axis of Vzz. These counts move charge from anions to cations, so they compare only between sites with like neighbours, and to about 0.03 electron. A positive imbalance makes Vzz more positive, but uneven p orbitals, which aren't counted, often outweigh it.", "The isomer shift is against a source in Pt, from the density at the nucleus by a straight line that is fitted to the measured shifts of 12 sites. It misses those by nearly a fifth of their range, so the shift isn't given as a value."]}, "run_times": {"this_property": ["r²SCAN single point with electric field gradients (10 atoms, 1,960 k-points): 59 s on 4 vCPUs (Intel Xeon).", "r²SCAN single point with electric field gradients on a coarser k-mesh as a check (10 atoms, 864 k-points): 51 s on 4 vCPUs (Intel Xeon).", "r²SCAN single point (10 atoms, 432 k-points): 29 s on 4 vCPUs (AMD EPYC).", "Together these used 9.3 vCPU-minutes."]}}